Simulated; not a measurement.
{"formula": "Sr4AuGa3", "space_group": "Pmm2", "property": "Bader charges", "method": {"name": "r²SCAN, with Bader's analysis of the density", "program": "our DFT code", "known_error": "In our tests on over 100 crystals, our DFT code's and VASP's mean charges of an element differed by 0.01 e in the median, and by about 0.3 e at most, in perchlorates, where our DFT code's match a calculation with all the electrons."}, "notes": ["Sites are numbered by element in the order of the structure's list, and are given only where an element's atoms differ by 0.05 e or more.", "A Bader charge is not an oxidation state: in a salt it's usually smaller, and in an alloy it also counts how the atoms share the space.", "Our own script averages the atoms' charges, and gives any maximum of the density on a bond between two like atoms of a non-metal or metalloid to those atoms.", "Electrons between the atoms, as in an electride, count as an atom's unless the density has a maximum there.", "The values leave out spin–orbit coupling."], "values": {"mean_charges_e": {"Sr": 1.29, "Au": -1.64, "Ga": -1.18}, "charges_of_unlike_sites_e": {"Ga1": -1.3, "Ga2": -0.92, "Ga3": -1.32}, "mean_basin_volumes_Å3": {"Sr": 23.3, "Au": 40.8, "Ga": 37.5}}, "structure": {"cell": {"a": 4.473, "b": 4.842, "c": 11.381}, "sites": [["Sr", "1a", 0, 0, 0], ["Sr", "1b", 0, 0.5, 0.4978], ["Sr", "1c", 0.5, 0, 0.7146], ["Sr", "1d", 0.5, 0.5, 0.2125], ["Au", "1a", 0, 0, 0.2963], ["Ga", "1b", 0, 0.5, 0.7969], ["Ga", "1c", 0.5, 0, 0.4109], ["Ga", "1d", 0.5, 0.5, 0.9158]], "relaxed_in": "r²SCAN", "starting_structure": "a calculated one from the Alexandria database"}, "ground_state": {"method": "r²SCAN", "program": "our DFT code", "energy_above_hull_meV_per_atom": 46, "magnetic_order": "none"}, "run_times": {"this_property": ["Our DFT code, r²SCAN single point with Bader charges (8 atoms, 336 k-points): 47 s on 4 vCPUs (AMD EPYC)."]}}